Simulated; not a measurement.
{"formula": "NbBr3F6", "space_group": "P-1", "property": "electric field gradients and quadrupole couplings", "method": {"name": "r²SCAN+rVV10", "program": "dft", "known_error": "In our tests on 74 crystals, 83 quadrupole couplings of various elements lay typically 10% from the measured ones, and within 25% four times in five, though small ones can be far off."}, "notes": ["The gradients are for atoms at rest. Vzz is the tensor's principal value of largest size. A coupling is the size of eQVzz/h, for the isotope's tabulated quadrupole moment Q (Stone, IAEA, INDC(NDS)-0833, 2021). A site's number counts its element's sites in the structure's order."], "caution": "The crystal's structure or ground state is in some doubt; see the notes after the results.", "values": {"sites": {"Nb": {"Vzz_1e21_V_per_m2": -3.81, "asymmetry": 0.68, "isotope": "93Nb", "quadrupole_coupling_size_MHz": 29.5, "highest_NQR_line_MHz": 4.73}, "Br1": {"Vzz_1e21_V_per_m2": -91.8, "asymmetry": 0.36, "Vzz_axis": "at 89° to its shortest bond (to Br)", "isotope": "79Br", "quadrupole_coupling_size_MHz": 686, "highest_NQR_line_MHz": 350}, "Br2": {"Vzz_1e21_V_per_m2": 123, "asymmetry": 0.1, "Vzz_axis": "along its bonds to Br and F", "isotope": "79Br", "quadrupole_coupling_size_MHz": 920, "highest_NQR_line_MHz": 461}, "Br3": {"Vzz_1e21_V_per_m2": 124, "asymmetry": 0.11, "Vzz_axis": "along its bonds to Br and F", "isotope": "79Br", "quadrupole_coupling_size_MHz": 928, "highest_NQR_line_MHz": 465}, "F1": {"Vzz_1e21_V_per_m2": 3.56, "asymmetry": 0.14}, "F2": {"Vzz_1e21_V_per_m2": 6.01, "asymmetry": 0.61}, "F3": {"Vzz_1e21_V_per_m2": 2.61, "asymmetry": 0.23}, "F4": {"Vzz_1e21_V_per_m2": 2.55, "asymmetry": 0.7}, "F5": {"Vzz_1e21_V_per_m2": 3.33, "asymmetry": 0.44}, "F6": {"Vzz_1e21_V_per_m2": 5.8, "asymmetry": 0.36}}}, "structure": {"cell": {"a": 5.392, "b": 7.736, "c": 10.036, "alpha": 82.18, "beta": 82.44, "gamma": 77.52}, "sites": [["Nb", "2i", 0.0616, 0.2295, 0.2003], ["Br", "2i", 0.3216, 0.1988, 0.7728], ["Br", "2i", 0.3478, 0.2288, 0.5391], ["Br", "2i", 0.4066, 0.631, 0.177], ["F", "2i", 0.034, -0.0006, 0.2854], ["F", "2i", 0.1226, 0.4607, 0.1182], ["F", "2i", 0.1444, 0.654, 0.6589], ["F", "2i", 0.2185, 0.7579, 0.8945], ["F", "2i", 0.2833, 0.1292, 0.0542], ["F", "2i", 0.3553, 0.2117, 0.2996]], "relaxed_in": "r²SCAN+rVV10", "starting_structure": "a guess, made by putting other elements into another crystal's structure, and relaxing or resizing it with learned potentials"}, "ground_state": {"method": "r²SCAN+rVV10", "program": "dft", "energy_above_hull_meV_per_atom": 9, "magnetic_order": "none"}, "notes_on_the_results": {"notes": ["By Löwdin's projections, Br1's p orbital along the axis of Vzz holds 1.98 electrons, and the two across it 1.26 each on average; Br2's p orbital along the axis of Vzz holds 0.93 electrons, and the two across it 1.96 each on average; Br3's p orbital along the axis of Vzz holds 0.93 electrons, and the two across it 1.95 each on average. These counts move charge from anions to cations, so they compare only between sites with like neighbours, and to about 0.03 electron. In our tests such counts followed large changes of a gradient, but not always those of about 10%.", "The remaining notes are on the crystal's structure and ground state.", "In our tests on crystals of molecules, so narrow a gap in r²SCAN+rVV10 was typically 25 to 40% narrower than HSE06's."]}, "run_times": {"this_property": ["r²SCAN+rVV10 single point with electric field gradients (20 atoms, 105 k-points): 19 s on 16 vCPUs (Intel Xeon).", "r²SCAN+rVV10 single point (20 atoms, 105 k-points): 41 s on 16 vCPUs (Intel Xeon).", "Together these used 16 vCPU-minutes."]}}